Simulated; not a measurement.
{"formula": "NaAlGe", "space_group": "P4/nmm", "property": "formation and cohesive energy", "units": {"formation energy": "eV per atom", "cohesive energy": "eV per atom"}, "notes": ["The measured volume is a single paper's, mostly at room temperature, and other papers' can differ from it by 1 or 2%.", "These energies are for 0 K, without zero-point motion, and without spin–orbit coupling unless their method names it.", "The starting structure is a measured one from the Crystallography Open Database, with 6 atoms in the primitive cell.", "A method without structure_from relaxed the crystal itself. Its time sums all of its runs on this crystal, with any search of magnetic orders. A method with structure_from starts from that ground state, whose runs its time leaves out, and so does one with relaxed_again_from, which then relaxes the crystal by its own method. Runs on elements and free atoms, which many crystals share, are mostly left out too. Machines differ, so like runs' times can differ severalfold. K-points are counted before symmetry."], "calculated": {"the local density approximation": [{"method": "LDA", "program": "our DFT code", "notes": ["Its PAW files were made for PBE, and in tests two programs' LDA formation energies typically differed by 0.01 eV per atom, and by 0.02 in oxides."], "values": {"formation energy": -0.217}, "volume_above_measured_percent": -5.9, "vCPU_hours": 0.098, "longest_run": "Our DFT code, LDA single point with band energies (6 atoms, 384 k-points, bands at 186 k-points): 13 s on 4 vCPUs (AMD EPYC)"}], "GGAs": [{"method": "AM05", "program": "VASP 6.6.1", "values": {"formation energy": -0.161}, "volume_above_measured_percent": -1.5}, {"method": "BLYP", "program": "our DFT code", "values": {"formation energy": -0.278}, "volume_above_measured_percent": 5.8, "vCPU_hours": 0.18, "longest_run": "Our DFT code, BLYP single point with band energies (6 atoms, 384 k-points, bands at 498 k-points): 19 s on 16 vCPUs (Intel Xeon)"}, {"method": "PBE", "program": "our DFT code", "values": {"formation energy": -0.196}, "volume_above_measured_percent": 1.1, "vCPU_hours": 0.11, "longest_run": "Our DFT code, PBE single point with band energies (6 atoms, 384 k-points, bands at 165 k-points): 13 s on 4 vCPUs (AMD EPYC)"}, {"method": "PBEsol", "program": "our DFT code", "values": {"formation energy": -0.195}, "volume_above_measured_percent": -2.0, "vCPU_hours": 0.12, "longest_run": "Our DFT code, PBEsol relaxation (6 atoms, 294 k-points, 6 steps): 13 s on 4 vCPUs (AMD EPYC)"}, {"method": "revPBE", "program": "our DFT code", "values": {"formation energy": -0.191}, "volume_above_measured_percent": 4.2, "vCPU_hours": 0.12, "longest_run": "Our DFT code, revPBE relaxation (6 atoms, 294 k-points, 6 steps): 13 s on 4 vCPUs (AMD EPYC)"}, {"method": "RPBE", "program": "our DFT code", "values": {"formation energy": -0.188}, "volume_above_measured_percent": 4.7, "vCPU_hours": 0.13, "longest_run": "Our DFT code, RPBE relaxation (6 atoms, 294 k-points, 6 steps): 13 s on 4 vCPUs (AMD EPYC)"}], "GGAs with dispersion forces": [{"method": "BEEF-vdW", "program": "VASP 6.6.1", "values": {"formation energy": -0.183}, "volume_above_measured_percent": 0.8}, {"method": "optB86b-vdW", "program": "VASP 6.6.1", "values": {"formation energy": -0.222}, "volume_above_measured_percent": -1.1}, {"method": "optB88-vdW", "program": "VASP 6.6.1", "values": {"formation energy": -0.258}, "volume_above_measured_percent": -0.2}, {"method": "PBE+D3", "program": "our DFT code", "values": {"formation energy": -0.208}, "volume_above_measured_percent": -4.2, "vCPU_hours": 0.089, "longest_run": "Our DFT code, PBE+D3 single point with band energies (6 atoms, 384 k-points, bands at 186 k-points): 10 s on 4 vCPUs (AMD EPYC)"}, {"method": "rev-vdW-DF2", "program": "VASP 6.6.1", "values": {"formation energy": -0.216}, "volume_above_measured_percent": -0.7}, {"method": "revPBE+D3", "program": "our DFT code", "values": {"formation energy": -0.209}, "volume_above_measured_percent": -6.0, "vCPU_hours": 0.11, "longest_run": "Our DFT code, revPBE+D3 single point with band energies (6 atoms, 384 k-points, bands at 186 k-points): 15 s on 4 vCPUs (AMD EPYC)"}, {"method": "rVV10", "program": "VASP 6.6.1", "values": {"formation energy": -0.199}, "volume_above_measured_percent": 1.5}, {"method": "vdW-DF-cx", "program": "VASP 6.6.1", "values": {"formation energy": -0.21}, "volume_above_measured_percent": -0.7}, {"method": "vdW-DF2", "program": "VASP 6.6.1", "values": {"formation energy": -0.257}, "volume_above_measured_percent": 6.2}, {"method": "vdW-DF3-opt2", "program": "VASP 6.6.1", "values": {"formation energy": -0.216}, "volume_above_measured_percent": -1.4}], "meta-GGAs": [{"method": "LAK", "program": "VASP 6.6.1", "values": {"formation energy": -0.191}, "volume_above_measured_percent": -1.4}, {"method": "MS2", "program": "VASP 6.6.1", "values": {"formation energy": -0.195}, "volume_above_measured_percent": -2.3}, {"method": "OFR2", "program": "VASP 6.6.1", "notes": ["In our tests this functional took one or more elements, which it isn't run on, to energies that seem too low by over 0.1 eV per atom. A compound could do the same."], "values": {"formation energy": -0.229}, "volume_above_measured_percent": -2.9}, {"method": "revTPSS", "program": "VASP 6.6.1", "notes": ["In our tests this functional took one or more elements, which it isn't run on, to energies that seem too low by over 0.1 eV per atom. A compound could do the same."], "values": {"formation energy": -0.219}, "volume_above_measured_percent": -1.8}, {"method": "r²SCAN", "program": "our DFT code", "values": {"formation energy": -0.261, "cohesive energy": 3.11}, "volume_above_measured_percent": -1.9, "vCPU_hours": 0.13, "longest_run": "Our DFT code, r²SCAN relaxation (6 atoms, 294 k-points, 6 steps): 14 s on 4 vCPUs (Intel Xeon)"}, {"method": "r²SCAN", "program": "VASP 6.6.1", "values": {"formation energy": -0.268, "cohesive energy": 3.12}, "volume_above_measured_percent": -2.2}, {"method": "r²SCAN+D3", "program": "our DFT code", "values": {"formation energy": -0.266}, "volume_above_measured_percent": -4.1, "vCPU_hours": 0.17, "longest_run": "Our DFT code, r²SCAN+D3 relaxation (6 atoms, 294 k-points, 6 steps): 16 s on 4 vCPUs (AMD EPYC)"}, {"method": "r²SCAN+D4", "program": "our DFT code", "values": {"formation energy": -0.244}, "volume_above_measured_percent": -2.9, "vCPU_hours": 0.17, "longest_run": "Our DFT code, r²SCAN+D4 relaxation (6 atoms, 294 k-points, 6 steps): 14 s on 4 vCPUs (AMD EPYC)"}, {"method": "r²SCAN+rVV10", "program": "our DFT code", "values": {"formation energy": -0.255, "cohesive energy": 3.23}, "volume_above_measured_percent": -2.9, "vCPU_hours": 0.12, "longest_run": "Our DFT code, r²SCAN+rVV10 relaxation (6 atoms, 294 k-points, 6 steps): 11 s on 4 vCPUs (AMD EPYC)"}, {"method": "SCAN", "program": "VASP 6.6.1", "values": {"formation energy": -0.246}, "volume_above_measured_percent": -2.7}], "hybrid functionals": [{"method": "B3LYP", "program": "our DFT code", "values": {"formation energy": -0.309}, "volume_above_measured_percent": 1.9, "vCPU_hours": 0.35, "longest_run": "Our DFT code, B3LYP relaxation (6 atoms, 108 k-points, 5 steps): 59 s on 16 vCPUs (AMD EPYC)"}, {"method": "HSE06", "program": "our DFT code", "values": {"formation energy": -0.222}, "volume_above_measured_percent": -0.8, "vCPU_hours": 0.28, "longest_run": "Our DFT code, HSE06 relaxation (6 atoms, 108 k-points, 4 steps): 42 s on 16 vCPUs (AMD EPYC)"}, {"method": "HSE06+D3", "program": "our DFT code", "values": {"formation energy": -0.242}, "volume_above_measured_percent": -7.1, "vCPU_hours": 0.32, "longest_run": "Our DFT code, HSE06+D3 relaxation (6 atoms, 108 k-points, 5 steps): 53 s on 16 vCPUs (AMD EPYC)"}, {"method": "HSEsol", "program": "our DFT code", "values": {"formation energy": -0.222}, "volume_above_measured_percent": -2.7, "vCPU_hours": 0.28, "longest_run": "Our DFT code, HSEsol relaxation (6 atoms, 108 k-points, 4 steps): 44 s on 16 vCPUs (AMD EPYC)"}, {"method": "PBE0", "program": "our DFT code", "values": {"formation energy": -0.231}, "volume_above_measured_percent": -1.1, "vCPU_hours": 0.3, "longest_run": "Our DFT code, PBE0 relaxation (6 atoms, 108 k-points, 4 steps): 48 s on 16 vCPUs (AMD EPYC)"}, {"method": "r²SCAN0", "program": "our DFT code", "values": {"formation energy": -0.273}, "volume_above_measured_percent": -2.7, "vCPU_hours": 0.72, "longest_run": "Our DFT code, r²SCAN0 single point with band energies (6 atoms, 128 k-points, bands at 5 k-points): 26 s on 16 vCPUs (AMD EPYC)"}, {"method": "r²SCANh", "program": "our DFT code", "values": {"formation energy": -0.266}, "volume_above_measured_percent": -1.8, "vCPU_hours": 0.24, "longest_run": "Our DFT code, r²SCANh relaxation (6 atoms, 108 k-points, 4 steps): 35 s on 16 vCPUs (AMD EPYC)"}]}}